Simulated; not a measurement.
{"material": "amorphous SiZnO₃ on GaN", "family": "amorphous insulators on GaN and silicon carbide", "design": {"channel": "GaN", "host": "Zn", "guest": "Si", "share": 0.5, "nitrogen": 0}, "what": "one cell of amorphous SiZnO₃", "formula": "Zn25O75Si25", "method": "Quenched from the melt with the learned potential PET-MAD, which also gave the vibrations, and relaxed with its cell in r²SCAN (our DFT code). The gap with vibrations is from one snapshot, so its difference from the gap at rest is noisy. A gap is at Γ. It passes over one filled level for every 20 anions, and up to as many empty ones that are spread over fewer than ten atoms. The optical permittivity is from r²SCAN in VASP.", "check_against_measurements": {"summary": "Barriers for holes were compared with 18 photoemission values from three groups, mostly of simple oxides on GaN. A change of insulator within one group's values was 0.63 eV off, against 1.03 eV for predicting no change, but among the metal oxides alone it was hardly better than predicting no change. Barriers for electrons failed the same check (1.6 eV off, no better than no change), and oxynitrides, the interface's own dipole and the other properties are unchecked.", "properties": {"barrier for holes": {"bar": "missed, with an error in a change of 0.63 eV, where 0.5 was allowed and predicting no change gives 1.03", "least_change_taken_as_resolved": "0.65 eV"}}, "failed": {"barrier for electrons": "an error in a change of 1.63 eV, against a bar of 0.50 and 1.60 for predicting no change"}}, "known_limit": "Against 12 measured cases on GaN and SiC, ten of this method's conduction edges were within about 0.8 eV, as often high as low. MgO's was about 3 eV too low, and that of an oxide of Al and Ti 1.5 eV too high. So a change in the barrier for electrons between insulators was no better than predicting none.", "caveats": ["By our own rule, a cell is partly crystallised if its cations' strongest Bragg peak is over half a perfect crystal's. Glassy ones have 0.15 to 0.4 of it, and some lie between.", "The hybrid's gaps of these glasses can miss those of real films by about 2 eV either way. Silica's is 9.9 eV against a measured 8.9 (Afanas'ev and Stesmans, 2000), and MgO's barriers on GaN are 2.3 eV for holes and 0.1 for electrons, against a measured 1.2 and 2.8 (Supardan and colleagues, 2019)."], "quench_ps": 15.0, "partly_crystallised": false, "density_g_cm3": 3.502, "optical_permittivity_zz": 2.721, "gap_ev": {"r2scan": 3.367, "hse06": 4.639, "dielectric_dependent_pbe0": 6.61, "dielectric_dependent_pbe0_with_vibrations": 6.294}, "cations": {"Si": {"anions_around": 4.0, "median_bond_angstrom": 1.625}, "Zn": {"anions_around": 3.84, "median_bond_angstrom": 1.983}}, "largest_force_left_ev_angstrom": 0.043, "structure_from_learned_potential": {"lattice_angstrom": [[11.963, 0.0, 0.0], [0.0, 11.963, 0.0], [0.0, 0.0, 11.963]], "sites_fractional": [["O", 0.2289, 0.6351, 0.4146], ["O", 0.2851, 0.8037, 0.551], ["O", 0.5736, 0.5135, 0.956], ["O", 0.0459, 0.1435, 0.974], ["Si", 0.814, 0.3788, 0.323], ["O", 0.4325, 0.244, 0.0247], ["Si", 0.4553, 0.3433, 0.723], ["O", 0.8821, 0.3333, 0.4326], ["Si", 0.57, 0.4656, 0.3106], ["O", 0.4198, 0.7417, 0.3848], ["O", 0.4996, 0.3545, 0.2747], ["O", 0.6792, 0.9212, 0.4119], ["Zn", 0.2854, 0.7571, 0.0129], ["O", 0.1109, 0.6407, 0.9351], ["Si", 0.4702, 0.0127, 0.9072], ["O", 0.5286, 0.1057, 0.5683], ["Si", 0.6507, 0.7082, 0.6817], ["Si", 0.1166, 0.749, 0.8509], ["Si", 0.4057, 0.1617, 0.5557], ["Si", 0.675, 0.9354, 0.2691], ["Zn", 0.9082, 0.8664, 0.1143], ["Zn", 0.0918, 0.977, 0.0027], ["Zn", 0.5953, 0.1391, 0.7199], ["Zn", 0.0862, 0.0822, 0.6165], ["O", 0.1064, 0.5383, 0.2796], ["Si", 0.3044, 0.0681, 0.2048], ["Zn", 0.8233, 0.0882, 0.2687], ["O", 0.068, 0.8075, 0.5606], ["Si", 0.3957, 0.2784, 0.3206], ["O", 0.0246, 0.5049, 0.0821], ["O", 0.2627, 0.1035, 0.0784], ["Si", 0.322, 0.1861, 0.9823], ["O", 0.5104, 0.5157, 0.4218], ["O", 0.9305, 0.9408, 0.956], ["Zn", 0.2753, 0.0814, 0.7305], ["O", 0.8299, 0.1684, 0.8218], ["Zn", 0.6683, 0.0636, 0.4978], ["Si", 0.489, 0.7687, 0.875], ["O", 0.3578, 0.9481, 0.2117], ["O", 0.4038, 0.7335, 0.1146], ["O", 0.169, 0.8452, 0.9348], ["O", 0.7254, 0.0671, 0.6512], ["Zn", 0.5019, 0.8687, 0.0987], ["Zn", 0.5327, 0.6276, 0.073], ["O", 0.5748, 0.0387, 0.8346], ["O", 0.8116, 0.1231, 0.434], ["O", 0.4155, 0.2425, 0.4478], ["O", 0.026, 0.7229, 0.3654], ["O", 0.0323, 0.1718, 0.486], ["O", 0.5788, 0.7595, 0.9763], ["O", 0.3762, 0.4127, 0.803], ["Si", 0.1354, 0.6684, 0.3101], ["Zn", 0.0127, 0.2148, 0.1216], ["O", 0.8134, 0.1194, 0.0964], ["O", 0.8957, 0.4679, 0.2621], ["O", 0.0176, 0.33, 0.8496], ["O", 0.5947, 0.8368, 0.2254], ["O", 0.6998, 0.8052, 0.6013], ["O", 0.1309, 0.1595, 0.7604], ["Zn", 0.4292, 0.53, 0.8798], ["O", 0.046, 0.9427, 0.3832], ["Zn", 0.3403, 0.7966, 0.2528], ["Si", 0.7784, 0.2491, 0.1101], ["Zn", 0.9426, 0.9128, 0.7986], ["O", 0.7468, 0.6624, 0.7654], ["Zn", 0.5711, 0.7039, 0.3206], ["O", 0.7662, 0.4038, 0.8614], ["O", 0.0671, 0.3317, 0.2228], ["Si", 0.9953, 0.6213, 0.0126], ["O", 0.4954, 0.4182, 0.6159], ["O", 0.2767, 0.3409, 0.3154], ["O", 0.3856, 0.6794, 0.8915], ["O", 0.1908, 0.7376, 0.7372], ["O", 0.6959, 0.435, 0.3498], ["O", 0.9893, 0.7623, 0.8018], ["O", 0.8057, 0.9213, 0.2295], ["Zn", 0.2292, 0.4695, 0.3952], ["O", 0.1688, 0.9517, 0.6862], ["Si", 0.8394, 0.1136, 0.7001], ["Si", 0.0206, 0.4572, 0.209], ["Si", 0.1807, 0.8287, 0.6344], ["Zn", 0.8727, 0.0906, 0.9516], ["O", 0.8738, 0.2272, 0.6231], ["O", 0.8992, 0.5768, 0.9249], ["O", 0.2213, 0.2618, 0.9321], ["Si", 0.5019, 0.5359, 0.5549], ["Zn", 0.9128, 0.4131, 0.9458], ["O", 0.784, 0.27, 0.2469], ["Si", 0.3355, 0.7008, 0.4808], ["O", 0.356, 0.0927, 0.8792], ["O", 0.9261, 0.4883, 0.6767], ["Si", 0.07, 0.017, 0.2712], ["O", 0.9859, 0.1231, 0.2591], ["O", 0.604, 0.6061, 0.6055], ["O", 0.0596, 0.9438, 0.1587], ["Si", 0.1016, 0.2272, 0.8737], ["Zn", 0.6194, 0.3449, 0.9247], ["O", 0.5662, 0.5671, 0.2217], ["Si", 0.0017, 0.83, 0.4449], ["O", 0.7056, 0.7021, 0.4022], ["O", 0.3954, 0.1645, 0.2435], ["Zn", 0.7133, 0.5564, 0.8829], ["O", 0.8863, 0.3168, 0.0667], ["O", 0.3873, 0.2386, 0.6695], ["Zn", 0.5432, 0.1554, 0.1215], ["O", 0.1925, 0.0805, 0.285], ["Zn", 0.8714, 0.3484, 0.7501], ["O", 0.1955, 0.738, 0.2173], ["O", 0.4204, 0.8869, 0.8826], ["O", 0.298, 0.0835, 0.5669], ["Si", 0.9007, 0.2086, 0.4874], ["O", 0.5457, 0.7539, 0.7532], ["O", 0.6374, 0.0631, 0.2471], ["Zn", 0.9076, 0.6227, 0.7606], ["Si", 0.7401, 0.8084, 0.4708], ["O", 0.9582, 0.7193, 0.0908], ["O", 0.3856, 0.6074, 0.565], ["O", 0.9388, 0.0217, 0.6858], ["Zn", 0.0247, 0.4444, 0.5749], ["O", 0.5657, 0.2895, 0.7816], ["O", 0.1258, 0.3905, 0.4822], ["O", 0.4986, 0.0174, 0.0397], ["O", 0.6548, 0.273, 0.0652], ["O", 0.8722, 0.8371, 0.4748], ["Zn", 0.1194, 0.2653, 0.3706]]}, "structure_after_r2scan": {"lattice_angstrom": [[11.782, 0.28, -0.005], [0.28, 12.053, 0.106], [-0.005, 0.106, 11.815]], "sites_fractional": [["O", 0.2375, 0.6342, 0.4048], ["O", 0.2817, 0.8051, 0.5381], ["O", 0.5816, 0.5033, 0.9594], ["O", 0.048, 0.1361, 0.9724], ["Si", 0.8205, 0.387, 0.3296], ["O", 0.4266, 0.2192, 0.0336], ["Si", 0.4444, 0.3466, 0.7308], ["O", 0.8831, 0.3314, 0.443], ["Si", 0.5782, 0.4639, 0.3172], ["O", 0.4248, 0.7467, 0.3775], ["O", 0.537, 0.3424, 0.2813], ["O", 0.6744, 0.9287, 0.406], ["Zn", 0.2828, 0.7452, 0.0322], ["O", 0.1162, 0.6318, 0.9315], ["Si", 0.4259, 0.9992, 0.9003], ["O", 0.522, 0.1447, 0.5436], ["Si", 0.6441, 0.7051, 0.6733], ["Si", 0.1218, 0.7442, 0.8519], ["Si", 0.3916, 0.1969, 0.5382], ["Si", 0.6824, 0.9384, 0.2606], ["Zn", 0.9253, 0.8608, 0.1258], ["Zn", 0.1002, 0.9723, 0.0055], ["Zn", 0.5586, 0.1327, 0.7138], ["Zn", 0.0674, 0.0749, 0.6373], ["O", 0.1124, 0.546, 0.2687], ["Si", 0.3117, 0.0796, 0.2297], ["Zn", 0.8455, 0.0834, 0.2816], ["O", 0.0646, 0.796, 0.5648], ["Si", 0.4087, 0.3002, 0.3058], ["O", 0.0283, 0.4962, 0.0769], ["O", 0.2355, 0.1475, 0.1296], ["Si", 0.3032, 0.1796, 0.0106], ["O", 0.5045, 0.5039, 0.4259], ["O", 0.9331, 0.9374, 0.9706], ["Zn", 0.2862, 0.0711, 0.6995], ["O", 0.7915, 0.1542, 0.8451], ["Zn", 0.6572, 0.0685, 0.4957], ["Si", 0.4798, 0.7508, 0.8713], ["O", 0.3755, 0.9673, 0.1911], ["O", 0.4233, 0.7443, 0.1153], ["O", 0.1677, 0.8347, 0.941], ["O", 0.6996, 0.0616, 0.6632], ["Zn", 0.5298, 0.865, 0.0734], ["Zn", 0.5366, 0.6199, 0.0725], ["O", 0.4359, 0.0509, 0.774], ["O", 0.8034, 0.126, 0.4391], ["O", 0.3829, 0.2954, 0.4419], ["O", 0.0352, 0.7334, 0.3545], ["O", 0.0166, 0.171, 0.5134], ["O", 0.5862, 0.741, 0.9597], ["O", 0.3609, 0.4115, 0.8141], ["Si", 0.1463, 0.6718, 0.2991], ["Zn", 0.0378, 0.2141, 0.1246], ["O", 0.8405, 0.1248, 0.1196], ["O", 0.9063, 0.4703, 0.2698], ["O", 0.0107, 0.3171, 0.8374], ["O", 0.6146, 0.8374, 0.2102], ["O", 0.6828, 0.8088, 0.5955], ["O", 0.1434, 0.1497, 0.7612], ["Zn", 0.4302, 0.5119, 0.8964], ["O", 0.0376, 0.9449, 0.3961], ["Zn", 0.3524, 0.8197, 0.2444], ["Si", 0.7899, 0.2523, 0.1173], ["Zn", 0.93, 0.907, 0.8142], ["O", 0.7459, 0.6649, 0.759], ["Zn", 0.5761, 0.7064, 0.3075], ["O", 0.7718, 0.4097, 0.8455], ["O", 0.0806, 0.3328, 0.2283], ["Si", 0.9994, 0.6154, 0.0092], ["O", 0.5031, 0.4297, 0.6396], ["O", 0.3207, 0.3922, 0.2551], ["O", 0.3824, 0.6632, 0.9045], ["O", 0.1994, 0.7381, 0.738], ["O", 0.7068, 0.4522, 0.3661], ["O", 0.9916, 0.7616, 0.8015], ["O", 0.8202, 0.9249, 0.2388], ["Zn", 0.2398, 0.4561, 0.3736], ["O", 0.1722, 0.9496, 0.6735], ["Si", 0.8095, 0.1121, 0.7194], ["Si", 0.0302, 0.4581, 0.2089], ["Si", 0.1814, 0.8245, 0.63], ["Zn", 0.8762, 0.0892, 0.966], ["O", 0.8399, 0.2259, 0.6377], ["O", 0.9003, 0.5768, 0.9216], ["O", 0.2143, 0.2609, 0.9391], ["Si", 0.5048, 0.5355, 0.5579], ["Zn", 0.9153, 0.4103, 0.9403], ["O", 0.7858, 0.2851, 0.2516], ["Si", 0.3387, 0.7013, 0.4713], ["O", 0.3066, 0.0555, 0.9496], ["O", 0.9405, 0.4972, 0.6653], ["Si", 0.0851, 0.0134, 0.2874], ["O", 0.0112, 0.1326, 0.279], ["O", 0.6132, 0.6038, 0.5925], ["O", 0.07, 0.9496, 0.1697], ["Si", 0.1036, 0.2186, 0.8706], ["Zn", 0.643, 0.3332, 0.9102], ["O", 0.569, 0.564, 0.2244], ["Si", 0.9999, 0.8265, 0.447], ["O", 0.7087, 0.7087, 0.3948], ["O", 0.4008, 0.1697, 0.2714], ["Zn", 0.7108, 0.5615, 0.8805], ["O", 0.8954, 0.318, 0.0674], ["O", 0.3733, 0.2602, 0.6598], ["Zn", 0.5572, 0.1373, 0.0979], ["O", 0.2126, 0.0487, 0.3199], ["Zn", 0.8767, 0.3628, 0.7302], ["O", 0.2111, 0.7395, 0.2045], ["O", 0.4062, 0.8676, 0.8846], ["O", 0.2948, 0.1096, 0.5402], ["Si", 0.8836, 0.2082, 0.5046], ["O", 0.5296, 0.7389, 0.7438], ["O", 0.6359, 0.0608, 0.2253], ["Zn", 0.9111, 0.6269, 0.7556], ["Si", 0.7343, 0.812, 0.4673], ["O", 0.9673, 0.7121, 0.0925], ["O", 0.3896, 0.6145, 0.5659], ["O", 0.9194, 0.0249, 0.7062], ["Zn", 0.0414, 0.4471, 0.565], ["O", 0.5507, 0.2754, 0.791], ["O", 0.1345, 0.3841, 0.4652], ["O", 0.5321, 0.0053, 0.9872], ["O", 0.6685, 0.2604, 0.0553], ["O", 0.8684, 0.8323, 0.479], ["Zn", 0.0864, 0.2549, 0.3826]]}, "run_times": ["r²SCAN and HSE06 on the channel's crystal in our DFT code (4 atoms): 11 s on 16 vCPUs (Intel Xeon).", "melt, quench and vibrations of the glass with PET-MAD, 6 runs (125 atoms): 3,108 to 3,259 s each on 4 vCPUs (AMD EPYC).", "r²SCAN relaxation of the glass in our DFT code, 6 runs (125 atoms): 172 to 608 s each on 16 vCPUs (AMD EPYC, Intel Xeon).", "levels of the glass in our DFT code, once with HSE06 and twice with dielectric-dependent PBE0, 6 runs (125 atoms): 510 to 662 s each on 16 vCPUs (AMD EPYC, Intel Xeon).", "melt and quench of the insulator on the channel with PET-MAD, 10 runs (307 atoms): 1,429 to 1,799 s each on 16 vCPUs (AMD EPYC).", "r²SCAN relaxation of the stack in our DFT code, 10 runs (397 atoms): 340 to 1,220 s each on 16 vCPUs (Intel Xeon)."]}